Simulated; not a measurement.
{"formula": "Bi2Ge3O9", "space_group": "P6_3/m", "property": "relaxed structure and ground state", "method": {"name": "RPBE", "program": "dft", "in_general": "The crystal is relaxed with density functional theory in a plane-wave PAW code, using RPBE, a GGA functional, with spin. DFT starts from a learned potential's guess (PET-MAD or PET-OMat) where that lies near the starting structure, and from the starting structure too where the guess goes far. A few collinear magnetic orders are tried wherever a moment survives, and the relaxation keeps the starting symmetry unless such an order lowers it. All this is at 0 K, for perfectly ordered crystals, without zero-point energy, spin–orbit coupling, a Hubbard U or long-range dispersion forces.", "caveats": ["Spin–orbit coupling, which is left out, may narrow this gap. In our tests on 266 insulators with bismuth, pooled over methods from PBE and r²SCAN to hybrids and G₀W₀, it took 0.45 eV off the gap in the median, and up to 1.7."]}, "structure": {"cell": {"a": 7.276, "c": 10.46}, "sites": [["Bi", "4f", "1/3", "2/3", 0.0036], ["Ge", "6h", 0.2831, 0.0673, 0.25], ["O", "6h", 0.0611, 0.8004, 0.25], ["O", "12i", 0.0771, 0.6549, 0.6086]], "relaxed_in": "RPBE", "starting_structure": "a measured one from the Crystallography Open Database", "before_relaxation": {"space_group": "P6_3/m", "cell": {"a": 7.006, "c": 9.786}, "sites": [["Bi", "4f", "1/3", "2/3", 0.0264], ["Ge", "6h", 0.2917, 0.0778, 0.25], ["O", "6h", 0.07, 0.803, 0.25], ["O", "12i", 0.082, 0.651, 0.605]]}}, "values": {"volume_Å3_per_atom": 17.13, "density_g_per_cm3": 5.4, "formation_energy_eV_per_atom": -1.38, "band_gap_eV": 3.25, "least_direct_gap_eV": 3.25, "magnetic_order": "none"}, "measured": ["Measured at an unlisted temperature: a = 7.006 Å and c = 9.786 Å (Zeitschrift für Kristallographie, 1979; COD 9008278). The relaxed volume is 15.3% larger. In the measured cell, the relaxed fractional coordinates put every atom within 0.23 Å of its measured place."], "notes_on_the_results": {"notes": ["Relaxed Bi₂Ge₃O₉: space group P6_3/m, 28 atoms in the primitive cell, 17.13 Å³ per atom, 5.40 g/cm³", "Neighbours: Bi has 6 O (3 at 2.17 and 3 at 2.94 Å) [BiO₃ trigonal pyramid]. Ge has 4 O (2 at 1.77, 1 at 1.79 and 1 at 1.80 Å) [GeO₄ tetrahedron, angles 103 to 113°]. O1 has 2 Ge at 1.79 and 1.80 Å (128° apart). O2 has 1 Ge at 1.77 Å and 2 Bi at 2.17 and 2.94 Å. The shortest Ge–Ge distance is 3.23 Å and Bi–Ge 3.63 Å.", "The strongest bonds, judged by their lengths, form layers, and the shortest contact between those is Bi–O at 2.94 Å.", "Formation energy: −1.380 eV per atom, from rhombohedral Bi (space group R-3m), Ge (space group Fd-3m) and O₂ molecules.", "Magnetism: no moments survive from a start with parallel spins.", "Band gap (RPBE): 3.25 eV, direct, at Γ. The conduction bands are as low at K, to within 0.01 eV. Spin–orbit coupling, which is left out, may narrow this gap. In our tests on 266 insulators with bismuth, pooled over methods from PBE and r²SCAN to hybrids and G₀W₀, it took 0.45 eV off the gap in the median, and up to 1.7."]}, "run_times": {"this_calculation": ["RPBE single point (28 atoms, 48 k-points, spin-polarised): 24 s on 4 vCPUs (Intel Xeon).", "RPBE relaxation, 2 runs (28 atoms): 7 s (100 k-points, 2 steps) and 9 s (48 k-points, 9 steps) on 16 vCPUs (AMD EPYC).", "RPBE single point with band energies (28 atoms, 48 k-points, bands at 24 k-points): 9 s on 16 vCPUs (AMD EPYC).", "RPBE single point with band energies (28 atoms, 48 k-points, bands at 8 k-points): 12 s on 4 vCPUs (AMD EPYC).", "Together these used 9.1 vCPU-minutes."]}}